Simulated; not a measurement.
{"formula": "MnFe3Te4", "space_group": "Cm", "property": "magnetic ordering temperature, exchange couplings and magnons", "method": {"name": "r²SCAN linear response, with a classical Monte Carlo", "program": "The DFT code and UppASD 6.0.2"}, "notes": ["These values belong to the calculated collinear order, which may well not be the real one, and another order would have others.", "The spins are turned slightly, with all the electrons free to relax, and the energy is mapped on E = −Σ J e·e over pairs of unit vectors, so a positive J favours parallel spins.", "The Curie–Weiss temperature is much rougher than an ordering temperature, and can have the wrong sign where couplings compete.", "A coupling's neighbours are the number of such pairs that an atom of its first site has, on average.", "An element's sites are numbered as they come in the structure.", "The values leave out spin–orbit coupling.", "The remaining notes are on the crystal's structure and ground state.", "r²SCAN's large moments can open a gap in a chalcogenide or pnictide of Fe, Co or Ni that is really a metal, as FeSe is, though a real gap may also be over twice as wide.", "r²SCAN can choose the wrong magnetic order, or give one to a crystal that really has none."], "caution": "Some of these results are doubtful; see the notes after them.", "structure": {"cell": {"a": 8.335, "b": 8.451, "c": 6.155, "beta": 91.94}, "sites": [["Mn", "2a", 0, 0, 0], ["Fe", "2a", 0.0187, 0, 0.5086], ["Fe", "4b", 0.2696, 0.2561, 0.0052], ["Te", "2a", 0.2694, 0, 0.2554], ["Te", "2a", 0.7511, 0, 0.2734], ["Te", "4b", 0.0135, 0.2598, 0.742]], "relaxed_in": "r²SCAN", "starting_structure": "a guess, made by putting other elements into a known structure and scaling its cell"}, "values": {"neel_temperature_K": 491, "mean_field_temperature_K": 1050, "curie_weiss_temperature_K": -1010, "model_keeps_the_order": true, "magnon_bandwidth_meV": 213, "fastest_magnon_speed_km_per_s": 33, "mean_spins_with_what_they_induce_μB": {"Fe1": 3.56, "Fe2": 3.61, "Mn": 4.15}, "chief_couplings": [{"pair": "Fe2–Mn", "distance_Å": 2.82, "neighbours": 1, "spins": "parallel", "J_meV": 39.8}, {"pair": "Fe2–Mn", "distance_Å": 3.12, "neighbours": 1, "spins": "opposed", "J_meV": -87.0}, {"pair": "Fe1–Mn", "distance_Å": 3.03, "neighbours": 1, "spins": "opposed", "J_meV": -113.0}, {"pair": "Fe1–Mn", "distance_Å": 3.13, "neighbours": 1, "spins": "opposed", "J_meV": -87.7}, {"pair": "Fe2–Fe2", "distance_Å": 4.12, "neighbours": 1, "spins": "parallel", "J_meV": -5.5}, {"pair": "Fe2–Fe2", "distance_Å": 4.17, "neighbours": 2, "spins": "opposed", "J_meV": -18.9}, {"pair": "Fe2–Fe2", "distance_Å": 4.33, "neighbours": 1, "spins": "parallel", "J_meV": -27.6}, {"pair": "Fe1–Fe2", "distance_Å": 4.21, "neighbours": 2, "spins": "opposed", "J_meV": -20.4}, {"pair": "Fe1–Fe2", "distance_Å": 4.24, "neighbours": 2, "spins": "parallel", "J_meV": -24.8}]}, "ground_state": {"method": "r²SCAN", "program": "dft", "energy_above_hull_meV_per_atom": 102, "magnetic_order": "antiferromagnetic", "kind_of_order_is_decided_in_this_method": false}, "notes_on_the_results": {"notes": ["In this calculation it is an insulator, with a gap of 0.28 eV. That is judged on a k-mesh, between whose points so narrow a gap may close. The moment on Te1 (0.17 μB) counts as induced, and not as a spin. Induced moments are by Hirshfeld's partitioning.", "All of one atom's couplings add up to: Fe1 +192, Fe2 +129, Mn +461 meV. In such a sum each counts as positive where it favours this order. The model fades them out between 7 and 14 Å, and each sum is of the faded ones, though the chief couplings are given whole. In the model, parallel spins lie 244 meV per spin above this order, with the structure held.", "This order isn't quite stable in the model, but cooling it in UppASD finds nothing that is lower by a thousandth of its energy.", "In one direction its order has next to no stiffness, since its layers or chains are hardly coupled or since couplings cancel, and a lone layer or chain of such spins never quite orders. So the Monte Carlo's figure is only an estimate: the temperature at which the order spreads across the finite sample that was simulated, or across one of its layers. Whether and where the real crystal orders would depend on its anisotropy and on quantum fluctuations, which are left out.", "The magnons are from linear spin-wave theory without anisotropy. The long waves' speed in the slowest direction couldn't be settled.", "The response is on a k-mesh of 72 points, with a smearing of 0.05 eV.", "With the same couplings, quantum spins that all had one S would have mean-field and Curie–Weiss temperatures (S + 1)/S times as large as these classical ones. But the model's moments differ in size, and if the real spins do too, no such factor holds.", "For Cr, Mn, Fe and Ni, r²SCAN's couplings are usually too strong (judging by Alaei et al., arXiv:2504.15764). Classical spins order too low, which partly hides that in the temperature.", "The remaining notes are on the crystal's structure and ground state.", "The crystal's relaxation began in space group P-43m with 8 atoms in the primitive cell, and didn't keep that symmetry.", "The magnetic order is undecided, since the states that were compared may fill their orbitals differently."]}, "run_times": {"this_property": ["r²SCAN single point (16 atoms, 40 k-points, spin-polarised, light settings): 18 s on 16 vCPUs (AMD EPYC).", "r²SCAN single point with exchange couplings (16 atoms, 72 k-points, spin-polarised): 7.8 min on 16 vCPUs (Intel Xeon).", "UppASD, classical Heisenberg Monte Carlo temperature scan with the model's ground state and spin waves (8 spins and 872 couplings per cell, supercells of some thousands of spins): 6.4 min on 2 vCPUs (AMD EPYC).", "Together these used 2.4 vCPU-hours."]}}